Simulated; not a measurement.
{"formula": "MgTi2Pt4Zn", "space_group": "R-3m", "property": "electric field gradients and quadrupole couplings", "method": {"name": "r²SCAN", "program": "dft", "known_error": "These runs use's own PAW data, which differ from the ground state's."}, "notes": ["The gradients are for atoms at rest. Vzz is the tensor's principal value of largest size. A coupling is the size of eQVzz/h, for the isotope's tabulated quadrupole moment Q (Stone, IAEA, INDC(NDS)-0833, 2021). A site's number counts its element's sites in the structure's order.", "Spin–orbit coupling is left out, which can move the gradients at and beside Pt. In our tests it moved some heavy elements' by next to nothing, and Bi's in Bi₂Se₃ by over half."], "caution": "Some of these results are doubtful; see the notes after them.", "structure": {"cell": {"a": 4.42, "c": 21.687}, "sites": [["Mg", "3a", 0, 0, 0], ["Ti", "6c", 0, 0, 0.2485], ["Pt", "6c", 0, 0, 0.1249], ["Pt", "6c", 0, 0, 0.3758], ["Zn", "3b", 0, 0, 0.5]], "relaxed_in": "r²SCAN", "starting_structure": "a calculated one from the Alexandria database"}, "values": {"sites": {"Mg": {"Vzz_1e21_V_per_m2": -0.06, "asymmetry": 0.0, "isotope": "25Mg", "quadrupole_coupling_size_MHz": 0.281, "highest_NQR_line_MHz": 0.084}, "Ti": {"Vzz_1e21_V_per_m2": 0.3, "asymmetry": 0.0, "isotope": "49Ti", "quadrupole_coupling_size_MHz": 1.81, "highest_NQR_line_MHz": 0.388}, "Pt1": {"Vzz_1e21_V_per_m2": 2.16, "asymmetry": 0.0, "Vzz_axis": "along c (along its bonds to Mg and Ti)"}, "Pt2": {"Vzz_1e21_V_per_m2": -2.94, "asymmetry": 0.0, "Vzz_axis": "along c (along its bonds to Ti and Zn)"}, "Zn": {"Vzz_1e21_V_per_m2": -0.24, "asymmetry": 0.0, "isotope": "67Zn", "quadrupole_coupling_size_MHz": 0.709, "highest_NQR_line_MHz": 0.213}}}, "ground_state": {"method": "r²SCAN", "program": "dft", "energy_above_hull_meV_per_atom": 70, "magnetic_order": "none"}, "notes_on_the_results": {"notes": ["By Löwdin's projections in the DFT code, Pt1's d orbitals hold 9.11 electrons, and dxy + dx²−y² − (dxz + dyz)/2 − dz² is −0.01, with z along the axis of Vzz; Pt2's d orbitals hold 9.14 electrons, and dxy + dx²−y² − (dxz + dyz)/2 − dz² is +0.01, with z along the axis of Vzz. These counts move charge from anions to cations, so they compare only between sites with like neighbours, and to about 0.03 electron. A positive imbalance makes Vzz more positive, but uneven p orbitals, which aren't counted, often outweigh it.", "The gradient at Pt1 and Pt2 is what is left of large parts that cancel.", "At Mg, Ti and Zn, a coarser mesh of k-points may change the gradient by up to a quarter, or by 0.04 × 10²¹ V/m² where it is small.", "We haven't compared a gradient at Pt1 and Pt2 with measurement, so the known error doesn't cover it."]}, "run_times": {"this_property": ["r²SCAN single point with electric field gradients (8 atoms, 4,000 k-points): 3.8 min on 4 vCPUs (Intel Xeon).", "r²SCAN single point with electric field gradients on a coarser k-mesh as a check (8 atoms, 1,728 k-points): 54 s on 4 vCPUs (Intel Xeon).", "r²SCAN single point (8 atoms, 864 k-points): 51 s on 4 vCPUs (Intel Xeon).", "Together these used 22 vCPU-minutes."]}}